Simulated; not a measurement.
{"property": "capture of carriers at a defect's level", "host": "α-quartz SiO₂", "formula": "SiO2", "space_group": "P3_221", "defect": "Ge on a site of Si next to an interstitial Li", "symbol": "Ge_Si–Li_i", "level": "(0/-1)", "method": "Every value is calculated by DFT, and not measured, in our plane-wave PAW DFT code. Each is under its method's name: the screened hybrid HSE06; DD-r²SCAN, which is r²SCAN with a share of 1/ε∞ = 0.417 of unscreened exact exchange; the middle-range hybrid HISS; or plain r²SCAN, whose gap is too narrow. The cell has 144 sites, on r²SCAN's lattice, with one mean-value k-point and smooth cutoffs centred on 510 eV (HSE06 and HISS) and 540 eV (DD-r²SCAN and r²SCAN). Each charge's start came from a search of many sites, shapes and spins in r²SCAN and HSE06, on an earlier build. HSE06 relaxed those starts. To find two states that a downhill path joins, one charge's structure is then given the other charge and relaxed. Each method relaxed both states at those spins, and followed each along the line through the minima, with closed shells kept unpolarised. Lower electronic states were searched for at both minima's structures, and not at the other points. The points take a looser SCF tolerance than the default, which moved a test's energy by under 0.2 meV. Where the carrier leaves its orbital on the defect, the difference of the two curves is extended as a straight line. Levels have Kumagai and Oba's correction (Phys. Rev. B 89, 195205), and count from that method's own band edges. The ions beyond the cell are added, as a second vibration that a point charge displaces, to the relaxation energies, Huang–Rhys factors, light, barriers and cross-sections. Cross-sections follow Alkauskas, Yan and Van de Walle (Phys. Rev. B 90, 075202), on each method's anharmonic curves. All take HSE06's electron–phonon coupling with the bands within 26 meV of the edge, uncorrected for the cell's charge, and a point charge's Sommerfeld factor at HSE06's harmonic mean mass. That analysis is by our own code. There is no spin–orbit coupling, dispersion term, vibrational entropy or narrowing of the gap by vibrations.", "lab_check": {"result": "This kind missed most of the marks that were set before it was compared with measurements. Only its levels passed. The figures are HSE06's, mostly for Si, Ge and GaN, and no gate oxide or silicon nitride was checked.", "levels": "Passed in HSE06 and DD-r²SCAN, and missed in the other two. 55 of 57 were found, and missed by 0.13 eV on average (10% of the gap), and by up to 0.67. DD-r²SCAN's missed by 0.13, HISS's by 0.18 and r²SCAN's by 0.28. Differences within a host missed by 0.14 eV, which is 90% of their mean size, though those over 0.2 eV had the right sign in 93% of pairs. The only three in oxides (Ga₂O₃ and ZnO) were all about 0.4 eV too shallow (34 to 71% of their depth). HSE06's gaps of GaN and AlN are 8% too narrow, and the other hybrids' 5 to 16% too wide. Oxides' gaps may be further off.", "relaxation_energies": "Missed. 20 were too large by 0.17 eV on average (53% of the measured mean), as an offset and not a factor, and the other hybrids' were larger still. In GaN about 0.07 eV of that comes from how the measured ones are defined. Changes within a host were good to 28%, and those over 0.1 eV had the right sign in 96% of pairs. Ten phonon energies were 37% too low, largely as they leave out the ions beyond the cell.", "light": "Missed. All 16 energies were too low, by 0.45 eV on average (17%; DD-r²SCAN's missed by 12% and HISS's by 11%) and by up to 1.3 in ZnO, though changes over 0.2 eV within a host all had the right sign. Ten widths in GaN were within 11% on average, but their order was unreliable.", "cross_sections": "Missed badly. 30 of 44 got a value. The 16 that release under three times their relaxation energy were off by a median factor of 10, and by up to 10⁵. The other 14 were off by a median factor of about 6,000, and by up to 10¹⁰ or more, nearly all too low, as were all 7 at attractive centres.", "barriers": "Missed. The cross-sections' own had a value for only 11, which missed by 0.02 eV on average, or as much as their size. Of the 16 classical barriers on the curves, 8 were under 0.1 eV, and the rest were 0.12 to 2.3 eV. So a high barrier or a small cross-section here doesn't show that the real capture is slow."}, "known_error": "A random sample, of 69 levels of 25 defects, was repeated in HSE06 in a cell about twice as large, at one k-point. In gaps over 2 eV the levels moved by 0.3% of the gap on average, the relaxation energies by 1.5% of their mean and the barriers by 5% of theirs. In narrower gaps those were 1.3%, 7% and 27%, the last mostly in a few cases. Cross-sections typically moved under twofold, but at worst by over 10⁵ (in Ge). By the later, fuller set of those repeats, about one in nine distances between the minima, and one in seven Huang–Rhys factors, moved by 10% or more. Searching 26 crossings in all coordinates changed their barriers by about 20% of their mean, and lowered 5 by over 0.1 eV. In a small cell, VASP's HSE06 repeated 172 sums of the two relaxation energies to 0.3% of their mean in the wider gaps, and to 0.5% in the narrower. In one more it ended in another electronic state, and was 55% higher. A barrier that rests on an extended curve is rough. Searching 61 defects again, with three times the random moves, found a lower state at 7 of their 183 stable charges (4%).", "definitions": "Q is the mass-weighted distance along the straight line from the higher charge's minimum (x = 0) to the lower's (x = 1). A charge's relaxation energy is its energy at the other's structure above its own minimum. Its phonon energy is from the cell's curvature along Q about that minimum, and its Huang–Rhys factor counts the phonons in its relaxation. A barrier on the curves is the least classical energy at which the two states meet, with the carrier at its band's edge. Tunnelling or a crossing off the line can make a real activation energy far lower, and a repulsive centre's field adds to it. Marcus's is (released − λ)²/4λ, for the mean relaxation energy λ, where the two are within twofold. A capture is inverted if it releases more than the final charge's relaxation energy. Light's energies are vertical ones, between the level and that band's edge. They're given where they lie in the gap and both charges keep the carrier on the defect, and don't show that it glows. A width is at half height, for a Gaussian. It takes one vibration along the line for all those in the cell, and so is narrower than they would give wherever soft and stiff ones both take part. A cross-section is for direct capture by many phonons alone, into one final structure, and is the coefficient over √(3kT/m), with the density-of-states mass. It leaves out capture through excited or hydrogen-like states, other vibrations, Auger capture and light, so a real one can be far larger. The carrier is taken to be in its band, though many oxides trap holes by themselves. A host's atom between the sites, with an empty site beside it, has sometimes just swung aside by about 1 Å, with its bonds whole. A small v is a vacancy.", "notes_with_values_in_HSE06_unless_they_name_another_method": ["Some of these results are doubtful; see the notes after them."], "band_gap_eV": {"HSE06": 7.82, "DD-r²SCAN": 10.58, "HISS": 8.97, "r²SCAN": 6.61}, "level_above_valence_band_eV": {"HSE06": 4.18, "DD-r²SCAN": 6.68, "HISS": 4.95, "r²SCAN": 3.32}, "distance_between_the_minima_u½Å": {"HSE06": 5.26, "DD-r²SCAN": 14.3, "HISS": 5.87, "r²SCAN": 4.61}, "longest_move_of_an_atom_Å": {"HSE06": 0.49, "DD-r²SCAN": 1.39, "HISS": 0.62, "r²SCAN": 0.35}, "part_of_each_relaxation_energy_from_ions_beyond_the_cell_eV": 0.33, "states": [{"charge": 0, "net_spin_μB": 1, "structure_in_HSE06": "One Li lies between the sites, with 4 O at 1.72 to 2.21 Å. One Ge lies between the sites, with 3 O at 1.74 to 1.80 Å. A 4-fold site of Si is empty, 1.93 Å from the Li and 1.21 Å from the Ge. Those two atoms are 2.81 Å apart.", "relaxation_energy_eV": {"HSE06": 1.43, "DD-r²SCAN": 2.21, "HISS": 1.56, "r²SCAN": 1.29}, "phonon_energy_meV": {"HSE06": 18, "DD-r²SCAN": 45, "HISS": 19, "r²SCAN": 20}, "Huang_Rhys_factor": {"HSE06": 62.0, "DD-r²SCAN": 44.0, "HISS": 68.0, "r²SCAN": 52.0}}, {"charge": -1, "net_spin_μB": 0, "structure_in_HSE06": "One Li lies between the sites, with 4 O at 1.72 to 2.22 Å. One Ge lies between the sites, with 3 O at 1.85 to 1.93 Å. A 4-fold site of Si is empty, 1.54 Å from the Li and 1.57 Å from the Ge. Those two atoms are 2.73 Å apart.", "relaxation_energy_eV": {"HSE06": 1.87, "DD-r²SCAN": 2.86, "HISS": 2.1, "r²SCAN": 1.65}, "phonon_energy_meV": {"HSE06": 26, "DD-r²SCAN": 28, "HISS": 27, "r²SCAN": 25}, "Huang_Rhys_factor": {"HSE06": 62.0, "DD-r²SCAN": 93.0, "HISS": 69.0, "r²SCAN": 56.0}}], "electron_capture": {"reaction": "Ge_Si–Li_i(0) + e⁻ → Ge_Si–Li_i(-1)", "centre": "neutral", "energy_released_eV": {"HSE06": 3.64, "DD-r²SCAN": 3.9, "HISS": 4.03, "r²SCAN": 3.28}, "Marcus's_barrier_eV": {"HSE06": 0.6, "DD-r²SCAN": 0.18, "HISS": 0.66, "r²SCAN": 0.56}, "emitted_light_eV": {"HSE06": 1.77, "DD-r²SCAN": 1.04, "HISS": 1.92, "r²SCAN": 1.64}, "its_width_at_0_K_eV": {"HSE06": 0.62, "DD-r²SCAN": 0.48, "HISS": 0.62, "r²SCAN": 0.62}, "absorbed_light_that_frees_the_carrier_eV": {"HSE06": 5.07, "DD-r²SCAN": 6.12, "HISS": 5.59, "r²SCAN": 4.58}, "direct_multiphonon_cross_section_at_300_K_cm²": {"HSE06": 8.5e-19, "HISS": 1.4e-19, "r²SCAN": 2.9e-18}, "its_range_among_the_hybrids_in_decades": 0.8, "in_HSE06": {"coupling_eV_per_u½Å": 0.031, "coupling_taken_at": "Ge_Si–Li_i(-1)", "Sommerfeld_factor_at_300_K": 1.0, "coefficient_at_300_K_cm³_per_s": 1.4e-11, "cross_section_cm²": {"150 K": 1.3e-19, "450 K": 4.2e-18}, "its_activation_energy_near_300_K_eV": 0.09}}, "hole_capture": {"reaction": "Ge_Si–Li_i(-1) + h⁺ → Ge_Si–Li_i(0)", "centre": "attractive", "energy_released_eV": {"HSE06": 4.18, "DD-r²SCAN": 6.68, "HISS": 4.95, "r²SCAN": 3.32}, "barrier_rests_on_an_extended_curve_in": "DD-r²SCAN and r²SCAN", "barrier_on_the_curves_eV": {"HSE06": "not found, as too few points count", "DD-r²SCAN": "over 2.5", "HISS": "not found, as too few points count"}, "Marcus's_barrier_eV": {"HSE06": 0.97, "DD-r²SCAN": 1.69, "HISS": 1.32, "r²SCAN": 0.58}, "emitted_light_eV": {"HSE06": 2.75, "DD-r²SCAN": 4.46, "HISS": 3.38, "r²SCAN": 2.03}, "its_width_at_0_K_eV": {"HSE06": 0.57, "DD-r²SCAN": 0.53, "HISS": 0.57, "r²SCAN": 0.55}, "absorbed_light_that_frees_the_carrier_eV": {"HSE06": 6.05, "DD-r²SCAN": 9.54, "HISS": 7.05, "r²SCAN": 4.97}, "doubts_on_the_cross_section": "An attractive centre often captures much faster through its hydrogen-like states.", "direct_multiphonon_cross_section_at_300_K_cm²": {"r²SCAN": 3.2e-21}, "in_HSE06": {"coupling_eV_per_u½Å": 0.0063, "coupling_taken_at": "Ge_Si–Li_i(0)", "Sommerfeld_factor_at_300_K": 63.0}}, "agreement_between_methods": {"the_level_lies": {"in the gap's upper half": "HSE06, DD-r²SCAN, HISS and r²SCAN"}, "the_lower_barrier_on_the_curves_is": {"the electron's": "DD-r²SCAN and r²SCAN"}, "the_electron's_capture_is": {"inverted": "HSE06, DD-r²SCAN, HISS and r²SCAN"}, "the_hole's_capture_is": {"inverted": "HSE06, DD-r²SCAN, HISS and r²SCAN"}, "range_of_λ_among_the_hybrids_as_percent_of_its_mean": 44}, "atoms_in_HSE06": {"orbital_that_takes_the_carrier": "By Löwdin's projections at x = 0.4 and one k-point, which can make like atoms differ, it has 60% on Ge1 (mostly s), 11% on O4 (mostly p), 9% on O1 (mostly p) and 7% on O3 (mostly p), and 0% on the half of the atoms that is furthest from the defect.", "bonds_and_near_distances_that_change_most_Å_from_0_to_-1": ["O6–Li1 2.214 → 2.813", "O1–Li1 2.456 → 1.921", "O3–Ge1 1.803 → 1.928", "O1–Ge1 1.738 → 1.859", "O4–Ge1 1.755 → 1.854", "O5–Li1 2.145 → 2.220"], "columns": "atom | place at x = 0, in Å from the defect's middle | move to x = 1, in Å | moments at x = 0 and 1, in μB | Bader charges likewise", "nearest_atoms": ["Li1 | 1.12 -0.99 0.42 | -0.12 0.47 -0.06 | 0.00 0.00 | 0.90 0.90", "Ge1 | -1.08 0.71 0.02 | -0.23 0.23 0.20 | 0.53 0.00 | 1.96 1.40", "O1 | 0.33 1.29 0.86 | 0.14 0.02 -0.22 | 0.10 0.00 | -1.49 -1.57", "O2 | 1.60 -0.22 -1.04 | 0.28 -0.28 -0.07 | 0.00 0.00 | -1.64 -1.64", "O3 | -0.82 -1.05 0.33 | -0.03 0.12 0.06 | 0.08 0.00 | -1.51 -1.57", "O4 | -1.12 0.89 -1.73 | -0.01 -0.01 0.10 | 0.12 0.00 | -1.44 -1.52", "O5 | 2.53 -0.55 1.99 | 0.01 -0.01 -0.01 | 0.00 0.00 | -1.68 -1.69", "O6 | 2.48 -2.72 0.69 | 0.09 -0.10 0.04 | 0.00 0.00 | -1.69 -1.68"]}, "curves_in_HSE06": {"columns": "x | Q in u½Å | the cell's energy in eV above its own minimum, of Ge_Si–Li_i(0) | of Ge_Si–Li_i(-1). Brackets mark a point that the curve leaves out, as one charge's electrons are changing their state there or before it, and a dash one that wasn't obtained.", "points": ["-1.29 | -6.77 | 2.707 | 6.702", "-1.01 | -5.33 | 1.461 | 5.174", "-0.70 | -3.69 | 0.631 | 3.834", "-0.36 | -1.91 | 0.156 | 2.616", "0.00 | 0.00 | 0.000 | 1.535", "0.20 | 1.05 | 0.043 | 1.042", "0.40 | 2.10 | 0.169 | 0.626", "0.60 | 3.16 | 0.378 | 0.299", "0.80 | 4.21 | 0.681 | 0.081", "1.00 | 5.26 | 1.096 | 0.000", "1.27 | 6.67 | 1.851 | 0.173", "1.49 | 7.84 | (2.640) | 0.629", "1.71 | 9.00 | – | 1.432", "1.93 | 10.13 | – | 2.646"]}, "host_crystal": {"primitive_cell_Å": ["4.9192 0.0000 0.0000", "-2.4596 4.2602 0.0000", "0.0000 0.0000 5.4160"], "supercell_matrix": [[-2, 1, 0], [-2, -3, 0], [2, 1, 2]], "nearest_image_Å": 13, "means_over_directions_in_r²SCAN": {"optical_permittivity": 2.4, "static_permittivity": 4.5, "mean_longitudinal_optical_phonon_meV": 124}, "masses_of_one_band_and_valley_in_HSE06": {"electron": {"density_of_states": 0.49, "harmonic_mean": 0.49}, "hole": {"density_of_states": 4.2, "harmonic_mean": 3.0}}}, "notes_on_the_results": {"notes_with_values_in_HSE06_unless_they_name_another_method": ["This Ge_Si–Li_i(0) lies 0.72 eV above the lowest that was found at that charge, and so is metastable. The level between the two charges' lowest states is at 4.91 eV from the valence band's edge.", "In Ge_Si–Li_i(0), Ge has left its site.", "Ge_Si–Li_i(0) is never the lowest charge (a negative U), by at least 0.45 eV: +1 and -1 are equal at 5.35 eV from the valence band's edge.", "In Ge_Si–Li_i(-1), Ge has left its site.", "In DD-r²SCAN an atom ended over 0.25 Å from its start, so the values are for another structure than HSE06's.", "In DD-r²SCAN a curve has a hump between the minima, so the straight line is a poor path, and its barriers, phonon energies and cross-sections may be far off.", "In HISS an atom moves by over 0.6 Å, so one straight vibration describes the change only roughly.", "A level that involves a strongly relaxed state can depend on the cell. "]}, "run_times": ["HSE06 relaxation and search for lower electronic states in our DFT code, 4 runs (145 atoms): 19 to 27 s each on one H100.", "HSE06 in our DFT code: both charges' relaxations, the points of both curves, and the searches for lower electronic states (145 atoms): 122 s on one H100.", "HSE06 relaxation of the perfect supercell, and band edges in the primitive cell, in our DFT code (144 atoms): 15 s on one H200.", "HSE06 electron–phonon couplings with the band edges in our DFT code (145 atoms): 121 s on one H100.", "DD-r²SCAN in our DFT code: both charges' relaxations, the points of both curves, and the searches for lower electronic states (145 atoms): 397 s on one H100.", "DD-r²SCAN relaxation of the perfect supercell, and band edges in the primitive cell, in our DFT code (144 atoms): 14 s on one H200.", "HISS in our DFT code: both charges' relaxations, the points of both curves, and the searches for lower electronic states (145 atoms): 195 s on one H100.", "HISS relaxation of the perfect supercell, and band edges in the primitive cell, in our DFT code (144 atoms): 24 s on one H200.", "r²SCAN in our DFT code: both charges' relaxations, the points of both curves, and the searches for lower electronic states (145 atoms): 725 s on 32 vCPUs (Intel Xeon 6975P-C).", "r²SCAN relaxation of the perfect supercell, and band edges in the primitive cell, in our DFT code (144 atoms): 10 s on 32 vCPUs (AMD EPYC)."]}